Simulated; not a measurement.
{"formula": "TeSe", "space_group": "P1", "property": "point defect", "of": {"defect": "O on Se's site", "site": ["Se", "1a", 0.5047, 0.2229, 0.1666]}, "method": {"name": "HSE06 supercell at one k-point, with the atoms held where r²SCAN+rVV10 left them after a search in PBEsol, and corrected for its size", "program": "VASP 6.6.1, with our DFT code for the band gap and the permittivities, our DFT code for the step to the valence-band top, and pydefect 0.10.1 for the correction", "known_error": "This sort of defect wasn't checked systematically, but donors' levels deeper than 0.1 eV were 0.3 eV from measured ones on average, and anion vacancies' 0.5 eV. Any check of this hybrid's levels against measurement, here or in the notes, used r²SCAN's step from the supercell's highest filled level to the valence-band top. None was repeated with the hybrid's own step, which is used here. That step is calculated in our DFT code, and is taken to be the same in VASP."}, "notes": ["Charges from +2 to −2 were calculated, in a supercell of 48 atoms whose images lie 11.5 Å apart. There, at one mean-value k-point, away from Γ, VASP relaxed 20 defect structures with PBEsol, and then, with r²SCAN+rVV10, the best at each charge that the defect held. A relaxation stops, often at its first step in the second functional, once it is predicted to gain under 4 meV more in the first or 8 meV in the second, and that gain is counted. One that runs out of steps may have up to 50 meV left. The size correction (after Kumagai and Oba) uses a static permittivity of 19 to 31 by axis. Of three sites it is on the one that is lowest at a charge of 0, by 0.09 and 0.16 eV in PBEsol. Its other charges were started only there, and on another site its levels may differ.", "An electron that might trap itself beside it wasn't sought. Only the nearest neighbours are listed, so longer bonds may be left out.", "The remaining notes are on the crystal's structure and ground state.", "Without spin–orbit coupling, a narrow gap in r²SCAN+rVV10 of a compound of Sb, Te, Hg or Tl can be too wide as well as too narrow.", "With spin–orbit coupling a gap in r²SCAN+rVV10 is usually too narrow, so it needn't be nearer the real one than the gap without."], "caution": "Some of these results are doubtful; see the notes after them.", "structure": {"cell": {"a": 4.314, "b": 4.361, "c": 10.986, "alpha": 89.07, "beta": 89.46, "gamma": 61.12}, "sites": [["Te", "1a", 0, 0, 0], ["Te", "1a", 0.0043, 0.9924, 0.5149], ["Te", "1a", 0.7362, 0.7229, 0.336], ["Se", "1a", 0.5047, 0.2229, 0.1666], ["Se", "1a", 0.504, 0.23, 0.6816], ["Se", "1a", 0.7339, 0.7725, 0.8357]], "relaxed_in": "r²SCAN+rVV10", "starting_structure": "a calculated one from the Materials Project"}, "values": {"host_band_gap_eV": 1.02, "stable_charges": null, "transition_levels": [{"charges": "0/-2", "above_valence_band_eV": 0.75, "below_conduction_band_eV": 0.27}]}, "ground_state": {"method": "r²SCAN+rVV10", "program": "our DFT code", "energy_above_hull_meV_per_atom": 2, "magnetic_order": "none"}, "notes_on_the_results": {"notes": ["VASP then ran HSE06 on three of the defect's structures and on the perfect cell, with the atoms held. Those are the states that were stable in r²SCAN or might become so, and the hybrid hasn't tested any other charge. The valence-band top is the perfect cell's highest level, moved by HSE06's own step from its k-point to the true top, and the gap of 1.0 eV is HSE06's by our DFT code. These values leave out spin–orbit coupling, which narrows the ground state's gap by 0.14 eV. The step from the perfect cell's highest filled level to the valence-band top is 0.41 eV, by two HSE06 runs in our DFT code on r²SCAN+rVV10's structures: the perfect supercell at its one k-point, and the crystal's own cell on a k-mesh. Having only one k-point shifts that level, usually downwards through the exact exchange, and counting the step from it cancels that error.", "The level (0/−2) lies 0.75 eV above the valence-band top and 0.27 eV below the conduction-band bottom. It takes more than one electron at once, and there the charge −1 lies at most 0.27 eV higher (which is what a free electron adds to the charge of 0), so the size of any negative U isn't known. It isn't known whether the defect can turn positive.", "Counting from the valence-band top, the study from r²SCAN+rVV10's energies, in the same gap, has (0/−2) at 0.69 eV.", "At a charge of 0, it has 2 Te at 2.04 Å, where Se had 2 Te at 2.61 to 2.65 Å, and lies 0.7 Å off the site. At a charge of −2, it has 2 Te at 1.96 to 2.20 Å, where Se had 2 Te at 2.61 to 2.65 Å, and lies 0.9 Å off the site, and one Te atom has moved 1.1 Å towards the defect's site.", "At a charge of +2, HSE06 leaves a force of 0.7 eV/Å, net of any in the perfect cell, on an atom of a localised state that misses being stable by 0.06 eV, so that state might gain up to some tenths of an eV by relaxing.", "That near the conduction-band bottom, and at so high a charge, (0/−2) may not lie in the gap at all, given the error of the correction for the cell's size.", "With two or more holes, this defect may have a lower structure than the search found, since the atoms around it can then bond or move in more ways than were tried. So the values that this is likeliest to change aren't given, and the others are for the structures that were found."]}, "run_times": {"this_property": ["Our DFT code, r²SCAN single point, 2 runs (6 atoms): 10 s (50 k-points) and 26 s (252 k-points) on 4 vCPUs (Intel Xeon).", "Our DFT code, r²SCAN single point with band energies, 5 runs (6 atoms): from 14 s (140 k-points, bands at 15 k-points) to 56 s (140 k-points, bands at 370 k-points) on 4 vCPUs, summing to 2.3 min.", "Our DFT code, r²SCAN single point with band energies (6 atoms, 140 k-points, bands at 15 k-points): 5 s on 16 vCPUs (AMD EPYC).", "Our DFT code, HSE06 single point with band energies (6 atoms, 96 k-points, bands at 7 k-points): 4.0 min on 16 vCPUs (AMD EPYC).", "Our DFT code, r²SCAN DFPT Γ-point phonons, permittivity and Born charges with their ground state (6 atoms, 252 k-points, further k-points of its own for the field's response): 3.2 min on 16 vCPUs (AMD EPYC).", "pydefect, finite-size charge corrections, 19 runs: 2 to 3 s each on 4 vCPUs (AMD EPYC), summing to 51 s.", "Our DFT code, HSE06 single point of the perfect supercell for the step to the valence-band top (48 atoms, 1 k-point): 35 s on 16 vCPUs (Intel Xeon).", "Our DFT code, HSE06 single point with band edges for the step to the valence-band top (6 atoms, 147 k-points): 61 s on 16 vCPUs (Intel Xeon).", "Its runs, timed or not, include those on the perfect crystal, and the semilocal search for the defect's structures."]}}